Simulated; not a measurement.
{"formula": "La2ScAlO6", "space_group": "P2_1/c", "property": "refractive index and optical absorption", "method": {"name": "r²SCAN by independent particles, moved to HSE06's gap, without excitons, local fields, phonons or spin–orbit coupling", "program": "dft", "known_error": "In our tests on 54 crystals with direct gaps over 1.2 eV, it missed the refractive index measured below the gap by 3% on average, while Abbe numbers were about a quarter too high, and absorption near the edge was often only half the measured."}, "notes": ["r²SCAN misplaces the f levels of La, so the transitions from or to them are unreliable.", "The remaining notes are on the crystal's structure and ground state.", "The gap in r²SCAN is typically 20 to 30% too narrow, by our tests."], "values": {"refractive_index_at_long_wavelengths": 2.05, "electronic_permittivity": 4.2, "refractive_index_at_589_nm": 2.09, "refractive_index_at_589_nm_by_polarisation": {"nearly perpendicular to the ab plane": 2.07, "along b": 2.08, "at 5° from a": 2.11}, "birefringence_at_long_wavelengths": 0.032, "birefringence_at_589_nm": 0.034, "abbe_number": 42, "onset_of_direct_absorption_at_1_per_μm_eV": 6.05, "onset_above_band_gap_eV": 0.14, "onset_of_direct_absorption_at_10_per_μm_eV": 6.22, "direct_absorption_at_589_nm_per_μm": 0, "efficiency_of_an_ideal_solar_cell_0.5_μm_thick_by_direct_absorption_percent": 0.0}, "structure": {"cell": {"a": 5.555, "b": 5.548, "c": 9.593, "beta": 125.12}, "sites": [["La", "4e", 0.257, 0.0227, 0.7509], ["Sc", "2a", 0, 0, 0], ["Al", "2d", 0.5, 0, 0.5], ["O", "4e", 0.1869, 0.0118, 0.2605], ["O", "4e", 0.2743, 0.7136, 0.0391], ["O", "4e", 0.3273, 0.2322, 0.0394]], "relaxed_in": "r²SCAN", "starting_structure": "a calculated one from the Alexandria database"}, "ground_state": {"method": "r²SCAN", "program": "dft", "energy_above_hull_meV_per_atom": 17, "magnetic_order": "none"}, "notes_on_the_results": {"notes": ["Every transition is moved up by 1.07 eV, which makes the least direct gap 5.93 eV, as in HSE06. The band gap in HSE06 is 5.91 eV, and without phonons nothing is absorbed between the two.", "The transition across r²SCAN's least direct gap, at Γ, is weak: its Kane energy 2|p|²/m is 0.03 eV, as a mean over polarisations. The first transition at that point whose mean Kane energy is 1 eV or more lies 0.62 eV higher.", "The polarisations' onsets lie close together: their spread, from where one reaches 1 per μm to where all do, is 0.07 eV.", "Up to 13 eV, the mean ε₂, smoothed, has peaks of 5.4 at 6.9 eV and 7.3 at 10.2 eV.", "The onsets share the error of HSE06's gap. In our tests on crystals other than halides to which it gave 4 to 6 eV, HSE06 missed 14 measured band gaps by 0.4 eV on average, nearly always too narrow, and 28 edges of absorption by as much, either way."]}, "run_times": {"this_property": ["HSE06 single point with band energies (20 atoms, 24 k-points, bands at 6 k-points): 20 s on 16 vCPUs (AMD EPYC).", "r²SCAN single point with independent-particle optics, 2 runs (20 atoms, 72 k-points): 26 s (1 k-point for the optics, 94 empty bands) and 8.6 min (113 empty bands) on 4 vCPUs (AMD EPYC).", "Together these used 42 vCPU-minutes."]}}